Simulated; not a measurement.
{"formula": "Zr3RuO", "space_group": "Cmcm", "property": "surface energy and work function", "of": {"face": "(0 2 1)", "terminations": ["half a plane of Zr, with Zr at 0.20 Å and Ru at 0.42 Å beneath it as cut", "half a plane of Zr, with O at 0.81 Å beneath it as cut"]}, "method": {"name": "r²SCAN on a slab", "program": "dft", "known_error": "In our r²SCAN tests, work functions were 0.2 eV too low on average and up to 0.7 (37 faces of 16 crystals), and five elements' mean surface energies within 21% of measurement; compounds' are untested."}, "notes": ["The surface stress is rough: in our test on one face of a metal, it went from 0.8 to 1.9 N/m with the mesh and the thickness.", "The cut leaves half of one plane on each side, and a face that ends in a whole plane can have very different values.", "The cut breaks 28.7 Zr–Zr (3.23 to 3.40 Å), 11.5 Zr–O (2.32 Å) and 10.0 Zr–Ru (2.72 to 3.04 Å) bonds per nm², for the two new faces together.", "The slab's two sides differ, so its energy and stress are their means, and any pair of numbers is in the order of the terminations.", "The slab is bare and stoichiometric. A learned potential (PET-OMat) chose its cut and starting positions, from which r²SCAN relaxed it, with its middle held. A reconstruction may have been missed, and no other thickness was tried."], "values": {"mean_surface_energy_J_per_m2": 1.97, "work_function_eV": [3.71, 3.61], "mean_tensile_surface_stress_averaged_over_directions_N_per_m": 0.1, "outer_atoms_move_out_from_slab_middle_A": [{"Zr": -0.21}, {"Zr": -0.48}]}, "structure": {"cell": {"a": 3.296, "b": 11.431, "c": 8.915}, "sites": [["Zr", "4c", 0, 0.0573, 0.25], ["Zr", "8f", 0, 0.3645, 0.0596], ["Ru", "4c", 0, 0.7464, 0.25], ["O", "4a", 0, 0, 0]], "relaxed_in": "r²SCAN", "starting_structure": "a calculated one from the Open Quantum Materials Database", "slab": {"atoms": 60, "thickness_A": 14.4, "surface_cell": {"a": 3.3, "b": 21.18, "gamma": 90.0}}}, "ground_state": {"method": "r²SCAN", "program": "dft", "energy_above_hull_meV_per_atom": 50, "magnetic_order": "none"}, "notes_on_the_results": {"notes": ["Another cut of this face gives 1.99 J/m², as the mean of its two sides.", "Another cut of this face gives 2.0 J/m²."]}, "run_times": {"this_property": ["The learned potential PET-OMat, first guess at the structure, which DFT may not use (10 atoms): 12 s on 4 vCPUs (AMD EPYC).", "The learned potential PET-OMat, screening and relaxations of candidate slabs, 3 runs (at most 112 atoms): from 48 s (1 face) to 3.2 min (13 faces) on 16 vCPUs, summing to 5.1 min.", "r²SCAN relaxation in a fixed cell, 2 runs (30 atoms, 55 k-points, cell with vacuum, 7 steps): 5.2 to 7.4 min each on 4 vCPUs (Intel Xeon).", "r²SCAN single point, 4 runs: from 91 s (10 atoms, 1,428 k-points) to 7.2 min (30 atoms, 119 k-points, cell with vacuum) on 4 vCPUs (Intel Xeon), summing to 16 min.", "r²SCAN relaxation in a fixed cell, 4 runs (cell with vacuum): from 60 s (40 atoms, 42 k-points, 7 steps) to 3.6 min (60 atoms, 24 k-points, 7 steps) on 16 vCPUs, summing to 10 min.", "r²SCAN single point, 7 runs: from 60 s (40 atoms, 90 k-points, cell with vacuum) to 3.4 min (60 atoms, 51 k-points, cell with vacuum) on 16 vCPUs, summing to 11 min.", "Together these used 9.0 vCPU-hours.", "These runs were for 6 cuts of its faces together."]}}